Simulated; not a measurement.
{"formula": "CuScSn2S5", "space_group": "Cmc2_1", "property": "electric field gradients and quadrupole couplings", "method": {"name": "r²SCAN", "program": "dft", "known_error": "In our tests on 74 crystals, 83 quadrupole couplings of various elements lay typically 10% from the measured ones, and within 25% four times in five, though small ones can be far off."}, "notes": ["The gradients are for atoms at rest. Vzz is the tensor's principal value of largest size. A coupling is the size of eQVzz/h, for the isotope's tabulated quadrupole moment Q (Stone, IAEA, INDC(NDS)-0833, 2021). A site's number counts its element's sites in the structure's order.", "Spin–orbit coupling is left out, which can move the gradients at and beside Sn. In our tests it moved some heavy elements' by next to nothing, and Bi's in Bi₂Se₃ by over half.", "The remaining notes are on the crystal's structure and ground state.", "r²SCAN puts Cu's and Ag's filled d levels too high, so such a compound's gap is typically 0.6 to 1.1 eV too narrow, and can close."], "values": {"sites": {"Cu": {"Vzz_1e21_V_per_m2": -2.81, "asymmetry": 0.79, "Vzz_axis": "along c", "isotope": "63Cu", "quadrupole_coupling_size_MHz": 14.9, "highest_NQR_line_MHz": 8.21}, "Sc": {"Vzz_1e21_V_per_m2": 1.07, "asymmetry": 0.48, "isotope": "45Sc", "quadrupole_coupling_size_MHz": 5.68, "highest_NQR_line_MHz": 1.19}, "Sn1": {"Vzz_1e21_V_per_m2": -10.7, "asymmetry": 0.24}, "Sn2": {"Vzz_1e21_V_per_m2": 7.18, "asymmetry": 0.32}, "S1": {"Vzz_1e21_V_per_m2": -10.7, "asymmetry": 0.74, "isotope": "33S", "quadrupole_coupling_size_MHz": 18.0, "highest_NQR_line_MHz": 9.8}, "S2": {"Vzz_1e21_V_per_m2": -10.4, "asymmetry": 0.66, "isotope": "33S", "quadrupole_coupling_size_MHz": 17.4, "highest_NQR_line_MHz": 9.34}, "S3": {"Vzz_1e21_V_per_m2": -8.69, "asymmetry": 0.04, "isotope": "33S", "quadrupole_coupling_size_MHz": 14.6, "highest_NQR_line_MHz": 7.29}, "S4": {"Vzz_1e21_V_per_m2": 7.53, "asymmetry": 0.14, "isotope": "33S", "quadrupole_coupling_size_MHz": 12.6, "highest_NQR_line_MHz": 6.34}, "S5": {"Vzz_1e21_V_per_m2": 11.2, "asymmetry": 0.34, "isotope": "33S", "quadrupole_coupling_size_MHz": 18.7, "highest_NQR_line_MHz": 9.53}}}, "structure": {"cell": {"a": 3.697, "b": 16.913, "c": 12.879}, "sites": [["Cu", "4a", 0, 0.0802, 0], ["Sc", "4a", 0, 0.2968, 0.3698], ["Sn", "4a", 0, 0.3527, 0.0975], ["Sn", "4a", 0, 0.4395, 0.784], ["S", "4a", 0, 0.0221, 0.1571], ["S", "4a", 0, 0.1385, 0.3765], ["S", "4a", 0, 0.2091, 0.7237], ["S", "4a", 0, 0.2167, 1.001], ["S", "4a", 0, 0.4457, 0.402]], "relaxed_in": "r²SCAN", "starting_structure": "a calculated one from the Alexandria database"}, "ground_state": {"method": "r²SCAN", "program": "dft", "energy_above_hull_meV_per_atom": 81, "magnetic_order": "none"}, "notes_on_the_results": {"notes": ["By Löwdin's projections, Cu's d orbitals hold 9.74 electrons, and dxy + dx²−y² − (dxz + dyz)/2 − dz² is −0.02, with z along the axis of Vzz. These counts move charge from anions to cations, so they compare only between sites with like neighbours, and to about 0.03 electron. A positive imbalance makes Vzz more positive, but uneven p orbitals, which aren't counted, often outweigh it."]}, "run_times": {"this_property": ["r²SCAN single point with electric field gradients (18 atoms, 120 k-points): 40 s on 4 vCPUs (AMD EPYC).", "r²SCAN single point (18 atoms, 120 k-points): 57 s on 4 vCPUs (AMD EPYC).", "Together these used 6.5 vCPU-minutes."]}}